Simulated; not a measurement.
{"fragment": "cyclo[CH2CH2CH2CH2CH2]", "formula": "C5H10", "face": "CoSi₂(111)", "about": "Part of a network of reactions for the thermal atomic layer deposition of CoSi2 on itself. The slab was cut from the crystal at rev-vdW-DF2's lattice (a = 5.349 Å), and is 10.7 Å thick, with its lowest 50% of atoms held and Si outermost. In rev-vdW-DF2 it had the lowest surface energy of 18 endings of 9 low-index faces that aren't polar, each in its smallest cell, at chemical potentials midway between those of the film's equilibria with its two neighbouring solids. In rev-vdW-DF2's tests of this slab with Cl, CO and an adatom, a finer k-mesh than the energies' moved an energy of adsorption by up to 0.02 eV (1.6%), a wider cell (where the site was the same) by 0.01 eV (1.2%), and more held layers by 0.09 eV (7.5%), where the percentages are of those energies' mean size.", "method": "Plane-wave PAW DFT. rev-vdW-DF2 made the structures and vibrations, from starts that learned potentials proposed, and r²SCAN+rVV10, optB88-vdW and RPBE are single points on those structures. optB88-vdW is close kin to rev-vdW-DF2, so their agreement shows little, and RPBE has no dispersion, so it binds large fragments too weakly. A star marks what is adsorbed. Each fragment is alone in its cell on a clean face, where a film that grows is crowded and rough. Energies are electronic, with no zero-point energy unless they say so. The slab is Co36Si72, with its lowest 54 atoms held, in a cell of 1.12 nm² by 30 Å, with a dipole correction. Its k-mesh is 2×2 shifted for structures and 3×3 shifted for energies, which are extrapolated from a Gaussian smearing of 0.2 eV. Each energy had a search for lower electronic states. rev-vdW-DF2's also tested for a magnet, and the other methods have spin only where it found one. Free molecules and solids were relaxed in rev-vdW-DF2 too, in cells and meshes of their own, and each method has one cutoff for them and the slab. Atoms count as bonded within 1.22 times the sum of their covalent radii plus 0.1 Å, and hollows of different stacking aren't told apart. Wavenumbers are with the slab held still, so by the reduced mass the stretch of a bond to one of its atoms is too low, by up to about half where that atom is much the lighter.", "search": "The learned potential PET-MAD relaxed 112 starts, which were made by docking it at random sites. It then tried 96 changes to the lowest. Another learned potential relaxed 144 more starts. DFT relaxed 5 of the proposed structures.", "known_errors": ["Against 9 binding energies of H, O and small molecules on Ru, Rh and Ir, derived from measurements, the mean absolute error was 0.33 eV (29% of the mean size) in rev-vdW-DF2, 0.49 (43%) in r²SCAN+rVV10, 0.33 (29%) in optB88-vdW and 0.29 (25%) in RPBE. In rev-vdW-DF2, all of them were too strong. RPBE's error is mostly that of NH₃ and two alkanes, which it binds too weakly or not at all. In rev-vdW-DF2, 7 differences between them of over 0.2 eV (0.61 on average) were 25% off, and 100% had the right sign. So rev-vdW-DF2 missed our pass mark (0.2 eV and 25%, with differences under 50% off and 85% right in sign). Trends between faces are barely tested. No measured case had a halogen, a precursor or a large ligand, or was on Mo or a compound.", "A random 75 early fragments were searched again, about three times as hard and from another seed. In rev-vdW-DF2 that found a state over 0.1 eV lower (3% of a mean formation energy) in 6 of them, by at most 0.8 eV. The larger ones among them had had about 50 to 65 starts on PET-MAD, where later ones have 112."], "adsorption_energy_eV": {"reaction": "cyclo[CH2CH2CH2CH2CH2](g) → cyclo[CH2CH2CH2CH2CH2]*", "rev-vdW-DF2": -0.4, "r²SCAN+rVV10": -0.41, "optB88-vdW": -0.49, "RPBE": 0.21, "range": "0.70 eV, 185% of their mean size (0.09 eV without RPBE)", "signs": "differ, but only by RPBE's"}, "formation_energy_eV": {"reaction": "5 CH4(g) → cyclo[CH2CH2CH2CH2CH2]* + 5 H2(g)", "rev-vdW-DF2": 3.06, "r²SCAN+rVV10": 3.52, "optB88-vdW": 2.98, "RPBE": 4.31, "range": "1.33 eV, 38% of their mean size (0.54 eV without RPBE)", "signs": "agree"}, "desorption": {"about": "Whole, by detailed balance with an ideal gas, assuming that every collision sticks with no barrier, on 15 sites a nm². It may react sooner. The adsorbate's atoms vibrate harmonically on a rigid slab, with imaginary modes and those under 50 cm⁻¹ raised to that, which understates the entropy of what is loosely bound.", "°C": [200, 300, 400], "rev-vdW-DF2_zero_point_change_on_adsorbing_eV": 0.0, "free_energy_of_adsorption_at_10_Pa_eV": {"rev-vdW-DF2": [0.75, 0.98, 1.2], "r²SCAN+rVV10": [0.74, 0.97, 1.19], "optB88-vdW": [0.65, 0.88, 1.1]}, "log10_rate_constant_per_s": {"rev-vdW-DF2": [12.0, 12.5, 12.9], "r²SCAN+rVV10": [11.9, 12.5, 12.8], "optB88-vdW": [10.9, 11.7, 12.2], "range": [1.1, 0.8, 0.7]}, "unbound_at_this_structure_or_too_weakly_bound_for_a_rate_in": ["RPBE"]}, "in_rev-vdW-DF2": {"bonded": "no bond to the slab", "bonds_to_the_slab_Å": "none, and the nearest contact is 2.86 Å", "own_bonds_Å": {"C1–C4": 1.54, "C4–C7": 1.53, "C7–C10": 1.53, "C1–C13": 1.55, "C10–C13": 1.55}, "bader_charge_e": -0.05, "bader_charges_e": {"C1": 0.03, "C4": 0.04, "C7": 0.03, "C10": 0.04, "C13": 0.03}, "work_function_eV": {"clean": 5.15, "with_it": 5.03}, "largest_move_of_a_slab_atom_Å": 0.03, "wavenumbers_cm-1": "25 32 52 58 63 82 88 262 532 602 736 795 841 870 884 892 937 967 1016 1029 1136 1162 1176 1193 1237 1262 1269 1283 1297 1302 1425 1428 1435 1437 1458 2896 2906 2919 2932 2935 2967 2974 2978 2980 2993", "structure_Å": "C1 0.00 0.00 3.53; H2 0.41 -0.30 2.55; H3 0.40 -0.71 4.27; C4 0.40 1.46 3.83; H5 0.47 1.61 4.92; H6 1.37 1.73 3.40; C7 -0.76 2.28 3.28; H8 -0.68 2.35 2.18; H9 -0.79 3.32 3.66; C10 -2.00 1.46 3.66; H11 -2.26 1.65 4.71; H12 -2.89 1.71 3.05; C13 -1.55 -0.01 3.48; H14 -1.99 -0.67 4.25; H15 -1.90 -0.40 2.50"}, "run_times": ["a search for a fragment's poses with the learned potential PET-MAD (123 atoms): 1,025 s on 16 vCPUs (AMD EPYC).", "relaxations with a learned potential, and not DFT (123 atoms): 31 s on one shared H100.", "rev-vdW-DF2 relaxation of a slab, 6 runs (108 to 123 atoms): 32 to 408 s each on 16 vCPUs (AMD EPYC).", "rev-vdW-DF2 single point on a slab, with a search for lower electronic states, 3 runs (108 to 123 atoms): 27 to 418 s each on 16 vCPUs (AMD EPYC).", "r²SCAN+rVV10 single point on a slab, with a search for lower electronic states, 2 runs (108 to 123 atoms): 159 to 166 s each on 16 vCPUs (AMD EPYC).", "optB88-vdW single point on a slab, with a search for lower electronic states, 2 runs (108 to 123 atoms): 43 to 90 s each on 16 vCPUs (AMD EPYC).", "RPBE single point on a slab, with a search for lower electronic states, 2 runs (108 to 123 atoms): 38 to 78 s each on 16 vCPUs (AMD EPYC).", "rev-vdW-DF2 force constants of an adsorbate by finite differences in the DFT code, 3 runs (123 atoms): 660 to 898 s each on 16 vCPUs (AMD EPYC)."]}